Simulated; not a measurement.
{"formula": "Sr2Pt4Bi3Sb", "space_group": "P-4m2", "property": "Mössbauer parameters", "of": {"nucleus": "121Sb"}, "method": {"name": "r²SCAN+rVV10", "program": "dft", "known_error": "In our tests its isomer shifts missed 16 measured ones by 0.5 mm/s on average, and its quadrupole couplings missed 83 measured ones of various elements, three of them Sb's, by 10% in the median."}, "notes": ["The parameters are for atoms at rest. Velocities are for the γ ray of 37.13 keV. The coupling is eQVzz, for the ground level's tabulated quadrupole moment Q of −543 mb (Stone, IAEA, INDC(NDS)-0833, 2021).", "The isomer shift is against InSb, from the density at the nucleus by a straight line that is fitted to the measured shifts of 16 sites. In our tests that line put InSb itself at +0.47 mm/s, and not at zero. How well it ranks similar crystals hasn't been tested.", "Spin–orbit coupling is left out, which can move the gradients at and beside Pt, Bi and Sb. In our tests it moved some heavy elements' by next to nothing, and Bi's in Bi₂Se₃ by over half."], "structure": {"cell": {"a": 4.847, "c": 10.555}, "sites": [["Sr", "2g", 0, 0.5, 0.2388], ["Pt", "1a", 0, 0, 0], ["Pt", "1b", 0.5, 0.5, 0], ["Pt", "2g", 0, 0.5, 0.6184], ["Bi", "1c", 0.5, 0.5, 0.5], ["Bi", "2g", 0, 0.5, 0.8746], ["Sb", "1d", 0, 0, 0.5]], "relaxed_in": "r²SCAN+rVV10", "starting_structure": "a calculated one from the Alexandria database"}, "values": {"sites": {"Sb": {"isomer_shift_mm_per_s": -0.1, "quadrupole_coupling_mm_per_s": 4.16, "Vzz_1e21_V_per_m2": -9.49, "asymmetry": 0, "Vzz_axis": "along c"}}}, "ground_state": {"method": "r²SCAN+rVV10", "program": "dft", "energy_above_hull_meV_per_atom": 65, "magnetic_order": "none"}, "notes_on_the_results": {"notes": ["By Löwdin's projections, Sb's valence shell holds 1.64 s and 3.40 p electrons, of which the p orbital along the axis of Vzz holds 1.24 electrons, and the two across it 1.08 each on average. These counts move charge from anions to cations, so they compare only between sites with like neighbours, and to about 0.03 electron. In our tests an imbalance of under 0.2 electron followed the gradient poorly. In a few test crystals an s electron was worth about −19 mm/s of shift, and a p electron +1."]}, "run_times": {"this_property": ["r²SCAN+rVV10 single point with electric field gradients, 2 runs (10 atoms): 20 s (726 k-points) and 22 s (1,620 k-points) on 16 vCPUs (AMD EPYC).", "r²SCAN+rVV10 single point (10 atoms, 384 k-points): 51 s on 4 vCPUs (AMD EPYC).", "Together these used 15 vCPU-minutes."]}}